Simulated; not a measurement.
{"formula": "RuSb2", "space_group": "Pnnm", "property": "surface energy and band edges", "of": {"face": "(0 1 0)", "termination": "Sb, with Ru at 0.95 Å beneath it as cut"}, "method": {"name": "r²SCAN on a slab, with HSE06 for the band edges that are marked so", "program": "dft", "known_error": "In our tests on ten faces, ionisation energies were on average 0.4 eV off in HSE06 and 0.8 in r²SCAN, and up to 1.1 and 1.7 too low (MgO), and seven faces' affinities 0.3 and 0.4 eV off on average, and up to 0.9 and 1.2; the surface energy is untested."}, "notes": ["The band edges given are the crystal's own.", "The surface stress is rough: in our test on one face of a metal, it went from 0.8 to 1.9 N/m with the mesh and the thickness.", "The cut breaks 10.4 Ru–Sb (2.64 Å) bonds per nm², for the two new faces together.", "The slab is bare and stoichiometric. A learned potential (PET-OMat) chose its cut and starting positions, from which r²SCAN relaxed it, with its middle held. A reconstruction may have been missed.", "The values leave out spin–orbit coupling."], "caution": "Some of these results are doubtful; see the notes after them.", "values": {"surface_energy_J_per_m2": 1.19, "ionisation_energy_eV": 5.09, "electron_affinity_eV": 4.94, "ionisation_energy_hse06_eV": 5.25, "electron_affinity_hse06_eV": 4.76, "work_function_eV": 4.8, "gap_at_face_eV": 0.0, "tensile_surface_stress_averaged_over_directions_N_per_m": 0.4, "outer_atoms_move_out_from_slab_middle_A": {"Sb": 0.06}}, "structure": {"cell": {"a": 5.979, "b": 6.714, "c": 3.214}, "sites": [["Ru", "2a", 0, 0, 0], ["Sb", "4g", 0.1825, 0.3588, 0]], "relaxed_in": "r²SCAN", "starting_structure": "a measured one from the Crystallography Open Database", "slab": {"atoms": 18, "thickness_A": 20.1, "surface_cell": {"a": 3.21, "b": 5.98, "gamma": 90.0}}}, "ground_state": {"method": "r²SCAN", "program": "dft", "energy_above_hull_meV_per_atom": 0, "magnetic_order": "none"}, "notes_on_the_results": {"notes": ["The face has states of its own at the Fermi level. Moments or a larger reconstruction could open a gap and lower the energy.", "In the slab's middle the Fermi level lies 0.1 eV above the crystal's gap. In a thick crystal, charge would pass between the face and the inside and bend the bands, so the ionisation energy and the affinity may be too high by about as much.", "The band edges in HSE06 rest on its gap for the crystal, of 0.49 eV. In our tests on eight semiconductors of Ru or Ir, HSE06's gaps were 0.3 eV wider than measured on average, and r²SCAN's were the nearer in six.", "HSE06 was run on a mesh that is coarse for a slab with no gap, so its band edges are less sure.", "The remaining notes are on the crystal's structure and ground state.", "In r²SCAN, a gap as narrow as this crystal's is often half the real one, or less."]}, "run_times": {"this_property": ["The learned potential PET-OMat, first guess at the structure, which DFT may not use (6 atoms): 7 s on 4 vCPUs (AMD EPYC).", "The learned potential PET-OMat, screening and relaxations of candidate slabs, 4 runs (at most 128 atoms): from 30 s (1 face) to 3.7 min (14 faces) on 16 vCPUs (AMD EPYC), summing to 5.3 min.", "r²SCAN relaxation in a fixed cell, 10 runs (cell with vacuum): from 21 s (24 atoms, 21 k-points, 7 steps) to 3.7 min (84 atoms, 24 k-points, 5 steps) on 16 vCPUs (AMD EPYC), summing to 12 min.", "r²SCAN relaxation in a fixed cell (12 atoms, 28 k-points, cell with vacuum, 5 steps): 30 s on 4 vCPUs (AMD EPYC).", "r²SCAN single point, 10 runs: from 11 s (6 atoms, 1,890 k-points) to 3.7 min (84 atoms, 45 k-points, cell with vacuum) on 16 vCPUs (AMD EPYC), summing to 11 min.", "r²SCAN single point, 6 runs: from 8 s (6 atoms, 270 k-points) to 43 s (18 atoms, 45 k-points, cell with vacuum) on 4 vCPUs (AMD EPYC), summing to 2.5 min.", "HSE06 single point with band energies, 3 runs (6 atoms, 108 k-points): from 16 s (bands at 7 k-points) to 23 s (bands at 10 k-points) on 16 vCPUs (AMD EPYC), summing to 59 s.", "r²SCAN single point with band energies, 2 runs (6 atoms, bands at 1 k-point): 7 s (108 k-points) and 9 s (225 k-points) on 4 vCPUs (AMD EPYC).", "r²SCAN single point with band energies (18 atoms, 45 k-points, bands at 37 k-points, cell with vacuum): 35 s on 16 vCPUs (AMD EPYC).", "HSE06 single point, 3 runs (cell with vacuum): from 80 s (12 atoms, 15 k-points) to 44 min (24 atoms, 21 k-points) on 16 vCPUs (AMD EPYC), summing to 61 min.", "HSE06 single point (60 atoms, 6 k-points, cell with vacuum): 53 min on 32 vCPUs (AMD EPYC).", "Together these used 53 vCPU-hours.", "These runs were for 4 cuts of its faces together."]}}